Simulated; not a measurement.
{"fragment": "SiH(CH3)3", "formula": "SiC3H10", "face": "Co(0001)", "about": "Part of a network of reactions for the thermal atomic layer deposition of Co on itself. The slab was cut from the crystal at rev-vdW-DF2's lattice (a = 2.478, c = 4.003 Å), and is 6.0 Å thick, with its lowest 50% of atoms held. It's a magnet in rev-vdW-DF2, with up to 1.7 μB on an atom, and the learned potentials that proposed its structures take no spin. In rev-vdW-DF2's tests of this slab with Cl, CO and an adatom, a finer k-mesh than the energies' moved an energy of adsorption by up to 0.02 eV (1.2%), a wider cell (where the site was the same) by 0.01 eV (0.7%), and more held layers by 0.02 eV (0.9%), where the percentages are of those energies' mean size. r²SCAN+rVV10 makes the clean slab a stronger magnet than rev-vdW-DF2 does (1.80 μB an atom against 1.67), and can stand apart on it: counted from CH₄ and H₂, it puts a C atom 0.67 eV higher, against at most 0.13 on the pure metals without spin.", "method": "Plane-wave PAW DFT. rev-vdW-DF2 made the structures and vibrations, from starts that learned potentials proposed, and r²SCAN+rVV10, optB88-vdW and RPBE are single points on those structures. optB88-vdW is close kin to rev-vdW-DF2, so their agreement shows little, and RPBE has no dispersion, so it binds large fragments too weakly. A star marks what is adsorbed. Each fragment is alone in its cell on a clean face, where a film that grows is crowded and rough. Energies are electronic, with no zero-point energy unless they say so. The slab is Co64, with its lowest 32 atoms held, in a cell of 0.85 nm² by 25 Å, with a dipole correction. Its k-mesh is 2×2 shifted for structures and 3×3 shifted for energies, which are extrapolated from a Gaussian smearing of 0.2 eV. Each energy had a search for lower electronic states. rev-vdW-DF2's also tested for a magnet, and the other methods have spin only where it found one. Free molecules and solids were relaxed in rev-vdW-DF2 too, in cells and meshes of their own, and each method has one cutoff for them and the slab. Atoms count as bonded within 1.22 times the sum of their covalent radii plus 0.1 Å, and hollows of different stacking aren't told apart. Wavenumbers are with the slab held still, so by the reduced mass the stretch of a bond to one of its atoms is too low, by up to about half where that atom is much the lighter.", "search": "The learned potential PET-MAD relaxed 112 starts, which were made by bringing the free molecule down onto the face, so a form that lies behind a barrier isn't among them. It then tried 64 changes to the lowest. Another learned potential relaxed 144 more starts. DFT relaxed 5 of the proposed structures.", "known_errors": ["Against 9 binding energies of H, O and small molecules on Ru, Rh and Ir, derived from measurements, the mean absolute error was 0.33 eV (29% of the mean size) in rev-vdW-DF2, 0.49 (43%) in r²SCAN+rVV10, 0.33 (29%) in optB88-vdW and 0.29 (25%) in RPBE. In rev-vdW-DF2, all of them were too strong. RPBE's error is mostly that of NH₃ and two alkanes, which it binds too weakly or not at all. In rev-vdW-DF2, 7 differences between them of over 0.2 eV (0.61 on average) were 25% off, and 100% had the right sign. So rev-vdW-DF2 missed our pass mark (0.2 eV and 25%, with differences under 50% off and 85% right in sign). Trends between faces are barely tested. No measured case had a halogen, a precursor or a large ligand, or was on Mo or a compound.", "A random 75 early fragments were searched again, about three times as hard and from another seed. In rev-vdW-DF2 that found a state over 0.1 eV lower (3% of a mean formation energy) in 6 of them, by at most 0.8 eV. The larger ones among them had had about 50 to 65 starts on PET-MAD, where later ones have 112."], "first_starts_that_became_something_else_on_PET-MAD": {"Si(CH3)3* + H*": 43, "Si(CH3)2* + CH3* + H*": 1}, "adsorption_energy_eV": {"reaction": "SiH(CH3)3(g) → SiH(CH3)3*", "rev-vdW-DF2": -0.39, "r²SCAN+rVV10": -0.45, "optB88-vdW": -0.5, "RPBE": 0.25, "range": "0.75 eV, 189% of their mean size (0.11 eV without RPBE)", "signs": "differ, but only by RPBE's"}, "formation_energy_eV": {"reaction": "3 CH4(g) + SiH4(g) → SiH(CH3)3* + 3 H2(g)", "rev-vdW-DF2": 0.3, "r²SCAN+rVV10": 0.28, "optB88-vdW": 0.17, "RPBE": 1.23, "range": "1.06 eV, 214% of their mean size (0.13 eV without RPBE)", "signs": "agree"}, "desorption": {"about": "Whole, by detailed balance with an ideal gas, assuming that every collision sticks with no barrier, on 15 sites a nm². It may react sooner. The adsorbate's atoms vibrate harmonically on a rigid slab, with imaginary modes and those under 50 cm⁻¹ raised to that, which understates the entropy of what is loosely bound.", "°C": [200, 300, 400], "rev-vdW-DF2_zero_point_change_on_adsorbing_eV": -0.02, "free_energy_of_adsorption_at_10_Pa_eV": {"rev-vdW-DF2": [0.68, 0.9, 1.11], "r²SCAN+rVV10": [0.62, 0.83, 1.04], "optB88-vdW": [0.57, 0.78, 0.99]}, "log10_rate_constant_per_s": {"rev-vdW-DF2": [11.3, 11.8, 12.2], "r²SCAN+rVV10": [10.5, 11.2, 11.7], "optB88-vdW": [10.0, 10.8, 11.3], "range": [1.3, 1.0, 0.9]}, "unbound_at_this_structure_or_too_weakly_bound_for_a_rate_in": ["RPBE"]}, "in_rev-vdW-DF2": {"bonded": "no bond to the slab", "bonds_to_the_slab_Å": "none, and the nearest contact is 2.54 Å", "own_bonds_Å": {"C1–Si5": 1.88, "Si5–H6": 1.5, "Si5–C7": 1.88, "Si5–C11": 1.88}, "bader_charge_e": -0.04, "bader_charges_e": {"C1": -0.71, "Si5": 2.75, "C7": -0.71, "C11": -0.71}, "work_function_eV": {"clean": 5.21, "with_it": 5.06}, "moment_of_the_cell_μB": {"clean": 106.89, "with_it": 106.87}, "largest_move_of_a_slab_atom_Å": 0.01, "wavenumbers_cm-1": "27 33 40 55 59 61 127 146 147 199 199 226 588 590 608 659 691 692 819 819 828 869 870 1224 1225 1234 1373 1382 1384 1394 1394 1410 2115 2866 2870 2873 2972 2972 2973 3013 3014 3014", "structure_Å": "C1 0.00 0.00 3.63; H2 0.02 0.00 2.52; H3 0.03 1.05 3.95; H4 0.93 -0.49 3.97; Si5 -1.54 -0.89 4.25; H6 -1.53 -0.87 5.75; C7 -3.08 -0.01 3.64; H8 -3.11 1.05 3.97; H9 -3.11 -0.01 2.53; H10 -4.00 -0.50 3.99; C11 -1.54 -2.67 3.66; H12 -2.42 -3.22 4.00; H13 -0.64 -3.22 3.99; H14 -1.54 -2.70 2.55"}, "doubts": ["Some of these results are doubtful; see the notes after them."], "notes_on_the_results": {"doubts": ["In DFT 2 of its 5 starts didn't stay whole, and the lowest of those became Si(CH3)3* + H*, so this minimum may be a high and short-lived one, whose energy is no guide to how strongly the face binds it."]}, "run_times": ["a search for a fragment's poses with the learned potential PET-MAD (78 atoms): 651 s on 16 vCPUs (AMD EPYC).", "relaxations with a learned potential, and not DFT (78 atoms): 19 s on one shared H100.", "rev-vdW-DF2 relaxation of a slab, 6 runs (64 to 78 atoms): 82 to 597 s each on 16 vCPUs (AMD EPYC, Intel Xeon).", "rev-vdW-DF2 single point on a slab, with a search for lower electronic states, 3 runs (64 to 78 atoms): 125 to 431 s each on 16 vCPUs (AMD EPYC, Intel Xeon).", "r²SCAN+rVV10 single point on a slab, with a search for lower electronic states, 2 runs (64 to 78 atoms): 301 to 523 s each on 16 vCPUs (AMD EPYC, Intel Xeon).", "optB88-vdW single point on a slab, with a search for lower electronic states, 2 runs (64 to 78 atoms): 136 to 249 s each on 16 vCPUs (AMD EPYC).", "RPBE single point on a slab, with a search for lower electronic states, 2 runs (64 to 78 atoms): 103 to 314 s each on 16 vCPUs (AMD EPYC, Intel Xeon).", "rev-vdW-DF2 force constants of an adsorbate by finite differences in the DFT code, 3 runs (78 atoms): 649 to 1,418 s each on 16 vCPUs (AMD EPYC, Intel Xeon)."]}